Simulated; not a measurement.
{"title": "A matched pair for the selective deposition of Ru: Ru(EtCp)₂, with PhPO₃H₂ as the inhibitor, on TiN(100) and on SiOCH", "precursor": "Ru(EtCp)₂ [bis(ethylcyclopentadienyl)ruthenium]", "inhibitor": "PhPO₃H₂ [phenylphosphonic acid]", "series": ["Selective deposition: Ru(EtCp)₂ [bis(ethylcyclopentadienyl)ruthenium], after each inhibitor, on two surfaces. The first is bare TiN(100), and the second is methylated amorphous SiO₂ (a model of SiOCH), with 2.8 Si–CH₃ and 1.4 OH per nm²"], "method": "Plane-wave PAW DFT, on periodic slabs. Learned potentials quenched any glass and proposed the poses and paths, and r²SCAN+rVV10 refined the lowest, so it gives the structures, bond lengths and charges. The other functionals' energies are single points on those structures, with hybrids only where the slab has a gap. A lower pose or path may exist, and only a few sorts of first reaction were searched. On a layer those were up to three sorts at what is left of the surface, and one attack on the inhibitor.", "known_errors": "Such calculations failed our test of whether they predict a measured selectivity. A kinetic rule, which we fixed beforehand, turned their energies into a call of growth on one surface, on the other, or with no selectivity. It was right for 22 of 50 published cases (44%), where always saying “no selectivity” is right for 25. Of the 25 selective cases it got 6 and had 3 backwards, and it called 9 of the other 25 selective. Where all the functionals agreed it was right for 19 of 38. On 24 further cases it got 11, as does that same guess. This tests the slabs, the energies and that rule together, and says nothing of any one energy's accuracy. The simpler comparisons of rates that are given here weren't tested themselves, and neither they nor the methods' agreement should be read as a forecast of whether or where a film grows. Each surface is one small, ideal patch, which is taken to stay as it is. A rate is that of the most reactive site that was found, however scarce, so a face with few such sites can seem as reactive as one with many. Steps, grain boundaries, dirt, later reactions, the precursor's decomposition in the gas and the growth of nuclei are left out, so a ratio of first steps' rates isn't a film's selectivity. This method's transition states missed our check against measurements: r²SCAN+rVV10 put 18 of 19, mostly of small molecules on silicon and metals, lower against the gas than experiments do, and was off by 0.38 eV on average (76% of their mean size, or 3.7 decades in a rate at 250 °C), and rev-vdW-DF2 by 0.30 eV (59%). A second check judged r²SCAN+rVV10's mean errors by pass marks that we fixed beforehand. Its measurements are mostly of small molecules, and its desorptions mostly of weakly bound ones, near 200 K. The 55 free-energy barriers to desorption from metals were 22% off, mostly too high, which passes, but is no better than guessing one value for all (rev-vdW-DF2 was 30% off, mostly too low, and misses). Without Au and Ag r²SCAN+rVV10's error is 32%, which would miss. The 31 on bare oxides and graphite were 18% off, which passes (rev-vdW-DF2 was 29% off, and misses). The 20 prefactors of desorption were 1.5 decades off, mostly too high, which only just passes, but is no better than guessing one value for all. The 16 free-energy barriers to a first reaction on metals were 26% off, mostly too low, which misses (rev-vdW-DF2 was 26% off, mostly too low, and misses). The 14 free-energy barriers to a layer's decomposition on metals were 51% off, mostly too high, which misses, and is no better than guessing one value for all (rev-vdW-DF2 was 50% off, and misses). The worst was four times too high, in a perfect layer that left its fragments no free site, and 3 more layers gave no value. The 10 chances that a precursor reacts at a collision were 4.2 decades off, too high in 8, which misses, and is no better than guessing one value for all (rev-vdW-DF2 was 4.0 decades off, too high in 8, and misses). About half of those references are our estimates from the dose that saturates a face, whereas the calculation is for its best site. The 12 chances that H₂ or CH₄ reacts at a collision with a metal were 1.6 decades off, too high in 12, which passes (rev-vdW-DF2 was 1.0 decades off, too high in 10, and passes). The 43 full layers' densities were 27% off, which misses. On metals the outcome was right for 42 of 43 molecules that react on heating, and 18 of 27 that leave whole, which misses. Another 5 of its slowest cases hadn't ended. No rate was checked for a precursor of Mo, Ru or Hf, on a native oxide, or for any precursor on a layer. The SiOCH slab may not be in its lowest form. ", "definitions": "Energies are electronic ones, in eV, with no zero-point term. A binding energy, a top and a reaction energy count from the surface and the molecule apart, and are negative where they lie lower. A reaction's top is its highest saddle, or what stands in for one, and its products may lie higher still. Its barrier is that top above the whole molecule's bound state, as it's given. No barrier was searched between that state and the gas or a path's start, so the desorption barrier is taken as the binding's size. A reaction's values are those of the site where its path was followed, and its product may lie lower at another. A table of the fastest reaction's rates takes each method's own fastest at each temperature. But on a layer each reaction's way in from the gas was followed too, and gives the top where it's the harder step. A layer's loss counts from the intact layer, with any co-reactant apart. It's that of one of the better-held molecules, so a weaker one may go sooner, and the last ones later. A method that has no value for it is given r²SCAN+rVV10's in the fates. Those and the uptakes are a freshly dosed layer's, before any co-reactant. A star marks what is bound to the surface, and ·H a molecule or ligand that has taken up a hydrogen.", "rates": {"about": "Rates are by transition-state theory, from each named method's energies on r²SCAN+rVV10's structures, with a value for each temperature. The spread is the range of the methods' logarithms. rev-vdW-DF2 and optB88-vdW are close kin, so their agreement shows little. Gases are ideal, with their translation, rigid rotation, symmetry number and spin. Calculated vibrations are r²SCAN+rVV10's harmonic ones, of the whole molecule and of the surface's light atoms that it engages. A small imaginary one counts as real, and any under 50 cm⁻¹ is raised to that. Estimated vibrations come from a rule of ours, which turns a gas's rigid motions into soft vibrations and is fitted to calculated ones, so their prefactors are only typical ones. On 919 calculated states, most of them outside that fit, it misses the free energy's thermal part by 12% on average (about 13-fold in a rate at 280 °C), and by far more with bulky ligands, so it's shifted to match a like calculated state where there is one. For a bulky precursor that is bonded or reacting on an insulator's layer, that shift instead comes from fits of ours to how tightly its structure is held, made on about 4,000 calculated states. With each face left out in turn, they miss those states' thermal part by 5% on average (about threefold in a rate at 250 °C). They're less sure in the most crowded states, and at a top that is no saddle. On a conductor's layer the same fits are used, and are less sure, since they were made on insulators. They're corrected there by half of their mean miss on the clean face, for that precursor or else for others. Every site is taken to cover 0.2 nm², to match the calculated one, to ignore its neighbours and to trap each molecule that strikes it while it's empty. Desorption follows from that by detailed balance. “At once” marks a constant over kT/h, about 10¹³ s⁻¹, where this theory fails and no spread is given. A reaction's rate is how fast an unreacted site is converted for good, if that were its only reaction. A product can fall back until its by-product leaves, or until a further step uses it up, which is assumed to take a second. Only the time that a site spends unreacted is counted, so a rate can exceed that step's. A reaction with no barrier, whose product lies below the bound molecule, is taken straight from the gas, with no wait as that molecule, so its rate is an upper limit. A layer's group that leaves as a molecule counts as lost only once it's in the gas. An H atom that splits off an arriving molecule on a metal is assumed not to return. The rate includes the wait for a molecule, so it can't exceed the collisions, and methods that all reach that limit may still differ on the barrier. Tunnelling, other conformers and a weakly bound molecule's free gliding are left out, so the spread isn't the whole error. These are single steps on an ideal face, and not rates of growth.", "celsius": [150, 250, 350], "pressures_Pa": {"precursor": 10, "inhibitor": 100}}, "surfaces": {"TiN(100)": {"is": "bare TiN(100)", "work_function_eV": {"r²SCAN+rVV10": 2.79}}, "SiOCH": {"is": "methylated amorphous SiO₂ (a model of SiOCH), with 2.8 Si–CH₃ and 1.4 OH per nm²", "note": "This is one patch of 1.5 nm² of one glass, whose sites differ from each other and from other patches'. It has strained small rings, and hollows about 5 Å deep. Its methyls are all on top, where a real low-k film also has them inside, and often pores.", "slab's_band_edges_from_the_vacuum_eV": {"r²SCAN+rVV10": {"highest_filled": -7.73, "lowest_empty": -1.43}, "HSE06-D3(BJ)": {"highest_filled": -8.57, "lowest_empty": -1.24}}}}, "precursor_on_the_clean_surfaces": {"TiN(100)": {"cell": "1.16 nm², 104 atoms before the gas, 3×3 k-points and 510 eV", "doubts": ["Some of these results are doubtful; see the notes after them."], "whole_molecule": {"shortest_distances_Å": {"its C to the face's Ti": 2.78}, "bader_charge_of_the_bound_molecule_e": -0.08, "binding_energy_eV": {"r²SCAN+rVV10": -1.09, "rev-vdW-DF2": -0.86, "optB88-vdW": -1.1, "spread": "0.24 eV (22%)"}, "vibrations": "calculated", "desorption": {"log10_prefactor_per_second_at_250_C": 17.9, "log10_rate_constant_per_second": {"r²SCAN+rVV10": [5.9, 8.2, 9.8], "rev-vdW-DF2": [8.6, 10.4, 11.6], "optB88-vdW": [5.8, 8.2, 9.7], "spread": [2.8, 2.2, 1.9]}}}, "fastest_reaction_by_r²SCAN+rVV10_at_250_C": {"equation": "Ru(EtCp)₂ → C₁₄H₁₇Ru* + H*, by C–H scission, on the face's metal atoms", "doubts": ["Some of these results are doubtful; see the notes after them."], "sort": "scission of one of its C–H bonds on the face's metal atoms", "lengths_at_its_top_Å": {"C–H, parting": 2.07}, "bader_charge_of_the_gas's_atoms_at_its_end_e": -1.14, "reaction_energy_eV": {"r²SCAN+rVV10": -0.68, "rev-vdW-DF2": -0.2, "optB88-vdW": -0.58, "spread": "0.48 eV (71%)"}, "vibrations": "calculated", "log10_prefactor_per_second_at_250_C": 13.2, "notes_on_the_results": {"doubts": ["By r²SCAN+rVV10 at 250 °C its H could return within a second, so its rate holds only if that H is carried off.", "On its path the molecule comes near its periodic image, so the values include that contact.", "Its reaction energy is that of a lower form of the product, to which no way was calculated."]}}, "other_reactions": [{"equation": "Ru(EtCp)₂ → C₁₄H₁₇Ru* + H*, by C–H scission, with the H going to the face's N", "doubts": ["Some of these results are doubtful; see the notes after them."], "r²SCAN+rVV10": {"reaction_energy_eV": -0.38}, "notes_on_the_results": {"doubts": ["At 250 °C its product mostly falls back.", "On its path the molecule comes near its periodic image, so the values include that contact."]}}, {"equation": "Ru(EtCp)₂ → Ru(EtCp)* + EtCp*", "r²SCAN+rVV10": {"reaction_energy_eV": -1.98}}], "notes_on_the_results": {"doubts": ["The program warned of the electronic state or energy of the bound molecule (density in vacuum)."]}}, "SiOCH": {"cell": "1.45 nm², 109 atoms before the gas, 1×1 k-points and 540 eV", "whole_molecule": {"shortest_distances_Å": {"its C to the face's H": 2.1}, "bader_charge_of_the_bound_molecule_e": 0.03, "binding_energy_eV": {"r²SCAN+rVV10": -0.84, "rev-vdW-DF2": -0.77, "optB88-vdW": -1.1, "HSE06-D3(BJ)": -0.97, "ωB97M-V": -0.9, "spread": "0.33 eV (39%)"}, "vibrations": "calculated", "desorption": {"log10_prefactor_per_second_at_250_C": 17.3, "log10_rate_constant_per_second": {"r²SCAN+rVV10": [8.6, 10.3, 11.4], "rev-vdW-DF2": [9.3, 10.9, 11.9], "optB88-vdW": [5.5, 7.8, 9.3], "HSE06-D3(BJ)": [7.0, 9.0, 10.3], "ωB97M-V": [7.8, 9.6, 10.8], "spread": [3.8, 3.1, 2.6]}}}, "fastest_reaction_by_r²SCAN+rVV10_at_250_C": {"equation": "O–H* + Ru(EtCp)₂ → O–Ru(EtCp)* + EtCpH", "doubts": ["Some of these results are doubtful; see the notes after them."], "sort": "exchange of its EtCp with the face's O–H", "lengths_at_its_top_Å": {"O–H, parting": 1.24, "H–C, forming": 1.35, "Ru–O, forming": 2.17}, "reaction_energy_with_the_by_product_in_the_gas_eV": {"r²SCAN+rVV10": 1.98, "rev-vdW-DF2": 1.89, "optB88-vdW": 1.57, "HSE06-D3(BJ)": 1.96, "ωB97M-V": 2.02, "spread": "0.45 eV (23%)"}, "desorption_barrier_of_the_by_product_eV": {"r²SCAN+rVV10": 1.73, "rev-vdW-DF2": 1.62, "optB88-vdW": 1.71, "HSE06-D3(BJ)": 1.57, "ωB97M-V": 1.57, "spread": "0.16 eV (9%)"}, "vibrations": "calculated", "log10_prefactor_per_second_at_250_C": 12.2, "notes_on_the_results": {"doubts": ["A stretch of its way has no located saddle, and a higher one may lie there."]}}}}, "inhibitor_on_the_clean_surfaces": {"TiN(100)": {"cell": "1.16 nm², 104 atoms before the gas, 3×3 k-points and 540 eV", "whole_molecule": {"shortest_distances_Å": {"its O to the face's Ti": 2.12, "its C to the face's Ti": 2.33, "its H to the face's N": 1.84}, "its_most_stretched_bond": "C–C, by 7%", "bader_charge_of_the_bound_molecule_e": -1.15, "binding_energy_eV": {"r²SCAN+rVV10": -2.18, "rev-vdW-DF2": -1.68, "optB88-vdW": -1.86, "spread": "0.50 eV (23%)"}, "vibrations": "calculated", "desorption": {"log10_prefactor_per_second_at_250_C": 20.3, "log10_rate_constant_per_second": {"r²SCAN+rVV10": [-5.7, -0.7, 2.6], "rev-vdW-DF2": [0.3, 4.2, 6.7], "optB88-vdW": [-1.9, 2.4, 5.3], "spread": [6.0, 4.9, 4.1]}}}, "fastest_reaction_by_r²SCAN+rVV10_at_250_C": {"equation": "PhPO₃H₂ → C₆H₆O₃P* + H*, by O–H scission, with the H going to the face's N", "doubts": ["Some of these results are doubtful; see the notes after them."], "sort": "scission of its O–H bond at the face's N", "bader_charge_of_the_gas's_atoms_at_its_end_e": -0.48, "vibrations": "calculated", "notes_on_the_results": {"doubts": ["No barrier was found on the path to its product, so its rate is an upper limit."]}}}, "SiOCH": {"cell": "1.45 nm², 109 atoms before the gas, 1×1 k-points and 540 eV", "whole_molecule": {"shortest_distances_Å": {"its O to the face's H": 1.71, "its H to the face's O": 1.79}, "bader_charge_of_the_bound_molecule_e": -0.01, "binding_energy_eV": {"r²SCAN+rVV10": -1.43, "rev-vdW-DF2": -1.32, "optB88-vdW": -1.62, "HSE06-D3(BJ)": -1.55, "ωB97M-V": -1.46, "spread": "0.30 eV (21%)"}, "vibrations": "calculated", "desorption": {"log10_prefactor_per_second_at_250_C": 19.3, "log10_rate_constant_per_second": {"r²SCAN+rVV10": [3.3, 6.4, 8.4], "rev-vdW-DF2": [4.6, 7.4, 9.3], "optB88-vdW": [1.0, 4.5, 6.8], "HSE06-D3(BJ)": [1.9, 5.2, 7.5], "ωB97M-V": [2.9, 6.0, 8.2], "spread": [3.6, 2.9, 2.5]}}}, "fastest_reaction_by_r²SCAN+rVV10_at_250_C": {"equation": "OH* + PhPO₃H₂ → C₆H₆O₃P* + H₂O", "sort": "condensation of its O–H with the face's O–H group", "lengths_at_its_top_Å": {"O–H, parting": 1.63, "Si–O, parting": 2.16, "H–O, forming": 1.0, "Si–O, forming": 1.68}, "the_same_with_the_product_settled_to_a_lower_form_which_the_rates_do_not_use_eV": {"r²SCAN+rVV10": -0.53, "rev-vdW-DF2": -0.45, "optB88-vdW": -0.63, "HSE06-D3(BJ)": -0.64, "ωB97M-V": -0.6, "spread": "0.19 eV (36%)"}, "vibrations": "calculated", "log10_prefactor_per_second_at_250_C": 12.4}, "other_reactions": [{"equation": "PhPO₃H₂ → C₆H₆O₃P* + H*, by O–H scission, opening one of the face's Si–O bonds", "notes_on_the_results": {"doubts": ["At 250 °C its product mostly falls back.", "A path with a saddle 0.24 eV lower was passed over, for its poorer product or its other stages."]}}]}}, "inhibitor_layers": {"TiN(100)": {"form": "a layer of PC₆H₆O₃ from PhPO₃H₂, held by O–Ti bonds (PhPO₃H₂ → PC₆H₆O₃* + ½ H₂)", "doubts": ["Some of these results are doubtful; see the notes after them."], "molecules_in_the_cell": 8, "molecules_per_nm2": 4.5, "height_Å": 7.8, "bonds_to_the_face": {"O–Ti": {"for_each_molecule": 2.0, "mean_Å": 2.06}}, "share_of_the_face_hidden_from_above": 0.99, "widest_opening_from_above_Å": 0.8, "widest_opening_with_one_missing_Å": 1.4, "energy_of_adding_the_first_eV": {"r²SCAN+rVV10": -3.61, "rev-vdW-DF2": -3.14, "optB88-vdW": -3.41, "spread": "0.47 eV (13%)"}, "loss_by_heat": {"equation": "2 PC₆H₆O₃* → PC₆H₆O₂* + PC₆H₅O₃* + HO*", "doubts": ["An acid's layer on a metal may also decompose by C–H scission, which wasn't searched, and so may go far sooner than this.", "Some of these results are doubtful; see the notes after them."], "vibrations": "calculated and estimated", "notes_on_the_results": {"doubts": ["By r²SCAN+rVV10 at 250 °C its product mostly falls back, so its rate of crossing is an upper limit on its decomposing by this path.", "A stretch of its way has no located saddle, and a higher one may lie there.", "In 2 PC₆H₆O₃* → PC₆H₆O₂* + PC₆H₅O₃* + HO* nothing was followed to the gas. Its products lie where the path ended, which may be far above their lowest places. So the molecule may decompose nearly as fast as it crosses that top."]}}, "notes_on_the_results": {"doubts": ["The program warned of the cell with 7 molecules (density in vacuum).", "The program warned of the cell with 8 molecules (density in vacuum).", "The program warned of the cell with 9 molecules (density in vacuum).", "The program warned of the layer with a hole (density in vacuum)."]}}, "SiOCH": {"form": "a layer of PC₆H₆O₃ from PhPO₃H₂, held by O–Si bonds, in place of some of the face's OH (PhPO₃H₂ + OH* → PC₆H₆O₃* + H₂O)", "doubts": ["Some of these results are doubtful; see the notes after them."], "molecules_in_the_cell": 1, "molecules_per_nm2": 0.7, "height_Å": 3.5, "bonds_to_the_face": {"O–Si": {"for_each_molecule": 1.0, "mean_Å": 1.63}}, "share_of_the_face_hidden_from_above": 0.3, "widest_opening_from_above_Å": 8.3, "face's_protons_left_in_the_cell": {"O–H": 1}, "energy_of_adding_the_first_eV": {"r²SCAN+rVV10": -0.48, "rev-vdW-DF2": -0.44, "optB88-vdW": -0.62, "HSE06-D3(BJ)": -0.62, "ωB97M-V": -0.56, "spread": "0.18 eV (38%)"}, "loss_by_heat": {"equation": "C₆H₆O₃P* + H* → C₆H₆ + HO₃P*", "doubts": ["Some of these results are doubtful; see the notes after them."], "reaction_energy_with_the_by_product_in_the_gas_eV": {"r²SCAN+rVV10": 2.1, "rev-vdW-DF2": 1.67, "optB88-vdW": 1.73, "HSE06-D3(BJ)": 2.21, "ωB97M-V": 2.15, "spread": "0.54 eV (26%)"}, "vibrations": "calculated and estimated", "notes_on_the_results": {"doubts": ["A stretch of its way has no located saddle, and a higher one may lie there.", "Its top has no imaginary vibration among the atoms that were moved, so it's very flat, or needs more of the face to move.", "Bonds other than its own changed too, and the energies include that."]}}, "notes_on_the_results": {"doubts": ["The layer that we call full hides 30% of the face, not counting the face's own groups, and has an opening 8.3 Å wide. Molecules in another form might fill that."]}}}, "precursor_on_a_full_layer": {"TiN(100)": {"cell": "1.78 nm², with 288 atoms in the slab and its layer, 2×2 k-points and a cutoff of 540 eV", "not_searched": ["The clean face's reaction Ru(EtCp)₂ → Ru(EtCp)* + EtCp* wasn't searched here.", "The clean face's reaction Ru(EtCp)₂ → C₁₄H₁₇Ru* + H*, by C–H scission, with the H going to the face's N wasn't searched here."], "whole_molecule": {"shortest_distances_Å": {"its H to an inhibitor's H": 2.16}, "height_of_its_Ru_above_the_undisturbed_layer's_highest_heavy_atom_Å": 3.3, "bader_charge_of_the_bound_molecule_e": 0.0, "binding_energy_eV": {"r²SCAN+rVV10": -0.74, "rev-vdW-DF2": -0.67, "optB88-vdW": -0.97, "spread": "0.30 eV (41%)"}, "vibrations": "estimated", "desorption": {"log10_prefactor_per_second_at_250_C": 18.2, "log10_rate_constant_per_second": {"r²SCAN+rVV10": [10.8, 12.2, "at once"], "rev-vdW-DF2": [11.5, 12.8, "at once"], "optB88-vdW": [8.0, 10.0, 11.3], "spread": [3.5, 2.8, null]}}}}}, "precursor_on_a_layer_with_one_molecule_missing": {"SiOCH": "The cell holds one molecule, so this is the clean surface."}, "comparison": {"about": "These are calculated steps on ideal slabs, and no forecast of whether or where a film grows, even where the methods agree. A rule that we built on such steps called 22 of 50 published cases of selective deposition rightly (44%), where always saying “no selectivity” gets 25. What follows comes from the same states as the rates above. The precursor's uptake is how often an empty site gains it for at least a second. Where the bound molecule stays that long, every collision is assumed to count, less any that a calculated saddle before that state turns back. Otherwise it's the collisions times the chance of its likeliest reaction that leaves its central atom there. It has a range where a product can fall back or carry that atom off, or where the whole molecule, if it ignored its neighbours, would fill most sites but leaves within a second, as the further step that uses that state up takes a second or no time. Where r²SCAN+rVV10 has a by-product leave within that second, its calculated exit is the further step, and gives no range. By our own criterion the inhibitor stays where a lone molecule takes the layer's form within 100 s at 100 Pa, and then can't return to the gas within a second. A form that loses an H to a metal, or an acidic one to a bare metallic nitride's N or a metal's adsorbed O (whose hop to the metal is assumed), stays instead unless it's over 0.2 eV uphill in free energy, with that H adsorbed or gone as H₂ at 0.1 Pa, and always where we lack the H's energy. The layer is then taken to be complete, unless heat removes one of its molecules, or takes one over the top of a scission on a metal (other than a β hydrogen's), within a second, which may only thin it, and the precursor then has no rate. Nor has it where a form that wouldn't last crosses such a top, or loses one of two fragments other than H, sooner than it returns to the gas. Otherwise, where no form stays the surface is taken to be clean, though a few molecules may still break there, and where only another form does, whose layer wasn't calculated, the precursor has no rate. A layer is full by our own cut-off on what a further molecule gains, and a missing molecule's site is as it was before the inhibitor came. Further bonds, cross-links and reactions of a molecule's leftover ligands are left out, and only a few sorts of loss were searched. A form that has given off a by-product is assumed not to return, though on a hydroxylated oxide it might, by taking a neighbouring OH's proton.", "the_inhibitor's_fate": {"TiN(100)": {"note": "These leave out a possible way of decomposing, which wasn't searched.", "r²SCAN+rVV10": ["stays", "stays", "stays"], "optB88-vdW": ["stays", "stays", "thins or decomposes"]}, "SiOCH": {"r²SCAN+rVV10": ["stays", "stays", "stays"], "rev-vdW-DF2": ["stays", "stays", "stays"], "optB88-vdW": ["stays", "stays", "stays"], "HSE06-D3(BJ)": ["stays", "stays", "stays"], "ωB97M-V": ["stays", "stays", "stays"]}}, "log10_of_the_precursor's_uptake_on_TiN(100)_over_that_on_SiOCH": {"without the inhibitor": {"r²SCAN+rVV10": ["11.3 to 20.4", "11.6 to 15.8", "8.9 to 12.5"], "rev-vdW-DF2": ["9.6 to 16.4", "9.2 to 12.3", "7.1 to 9.7"], "optB88-vdW": ["8.2 to 14.8", "8.8 to 11.1", "6.6 to 8.6"], "spread": [5.6, 4.7, 3.9]}}, "at_250_C": {"the inhibitor": "By r²SCAN+rVV10, on TiN(100) the inhibitor stays, and on SiOCH it stays. On TiN(100) one more molecule would still lower the free energy, by about 0.4 eV, so a real layer may be denser, and may block better. On TiN(100) the layer may decompose far sooner than calculated, by a scission that wasn't searched. On TiN(100) no rate is given for the layer's loss by H₂. On SiOCH the layer that we call full hides only 30% of the face, not counting any groups of the face's own. On SiOCH no rate is given for the layer's loss by H₂.", "without the inhibitor": "By r²SCAN+rVV10, on TiN(100) the precursor is taken up by reacting (Ru(EtCp)₂ → C₁₄H₁₇Ru* + H*, by C–H scission, on the face's metal atoms), at about 10^-3 s⁻¹, or at about 10^1 s⁻¹ if the product of another path (Ru(EtCp)₂ → C₁₄H₁₇Ru* + H*, by C–H scission, with the H going to the face's N), which can fall back, is used up at once. On TiN(100) that holds only if the H that it loses doesn't return. On SiOCH the precursor is taken up by reacting (O–H* + Ru(EtCp)₂ → O–Ru(EtCp)* + EtCpH), at under 10^-10 s⁻¹. On SiOCH part of that reaction's way has no calculated top, so the rate may be too high. Its calculated uptake is at least tenfold faster on TiN(100) by all 3 methods."}}, "run_times": {"about": "Measured hours of all the calculations that this pair draws on, most of which other records share. A card is a GPU.", "programs": ["dft", "dft", "PET-MAD-S 1.6.0", "dft-python", "simple-dftd3 1.7"], "r²SCAN+rVV10": {"core_hours": 1841.15, "card_hours": 0.32}, "rev-vdW-DF2": {"core_hours": 159.69}, "optB88-vdW": {"core_hours": 241.19}, "HSE06-D3(BJ)": {"core_hours": 40.48, "card_hours": 0.03}, "ωB97M-V": {"core_hours": 126.07, "card_hours": 0.09}, "searches, and other runs": {"core_hours": 873.25, "card_hours": 0.27}}}